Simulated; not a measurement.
{"formula": "Ba2Sb2O7", "space_group": "Imma", "property": "Mössbauer parameters", "of": {"nucleus": "121Sb"}, "method": {"name": "r²SCAN", "program": "dft", "known_error": "In our tests its isomer shifts missed 16 measured ones by 0.5 mm/s on average, and its quadrupole couplings missed 83 measured ones of various elements, three of them Sb's, by 10% in the median."}, "notes": ["The parameters are for atoms at rest. Velocities are for the γ ray of 37.13 keV. The coupling is eQVzz, for the ground level's tabulated quadrupole moment Q of −543 mb (Stone, IAEA, INDC(NDS)-0833, 2021). A site's number counts its element's sites in the structure's order.", "The isomer shift is against InSb, from the density at the nucleus by a straight line that is fitted to the measured shifts of 16 sites. In our tests that line put InSb itself at +0.47 mm/s, and not at zero. How well it ranks similar crystals hasn't been tested.", "Spin–orbit coupling is left out, which can move the gradients at and beside Sb. In our tests it moved some heavy elements' by next to nothing, and Bi's in Bi₂Se₃ by over half.", "The remaining notes are on the crystal's structure and ground state.", "The gap in r²SCAN is typically 20 to 30% too narrow, by our tests."], "values": {"sites": {"Sb1": {"isomer_shift_mm_per_s": 7.65, "quadrupole_coupling_mm_per_s": 11.4, "Vzz_1e21_V_per_m2": -26.0, "asymmetry": 0.09, "Vzz_axis": "towards a neighbouring O"}, "Sb2": {"isomer_shift_mm_per_s": 7.75, "quadrupole_coupling_mm_per_s": -3.46, "Vzz_1e21_V_per_m2": 7.88, "asymmetry": 0.09, "Vzz_axis": "towards a neighbouring O"}}, "mean_isomer_shift_mm_per_s": 7.7}, "structure": {"cell": {"a": 7.689, "b": 10.618, "c": 7.989}, "sites": [["Ba", "4a", 0, 0, 0], ["Ba", "4c", 0.25, 0.25, 0.25], ["Sb", "4b", 0, 0, 0.5], ["Sb", "4d", 0.25, 0.25, 0.75], ["O", "4e", 0, 0.25, 0.8453], ["O", "8h", 0, 0.0881, 0.2927], ["O", "16j", 0.1964, 0.1197, 0.5763]], "relaxed_in": "r²SCAN", "starting_structure": "a calculated one from the Materials Project"}, "ground_state": {"method": "r²SCAN", "program": "dft", "energy_above_hull_meV_per_atom": 19, "magnetic_order": "none"}, "notes_on_the_results": {"notes": ["By Löwdin's projections, Sb1's valence shell holds 0.98 s and 1.75 p electrons, of which the p orbital along the axis of Vzz holds 0.59 electrons, and the two across it 0.58 each on average; Sb2's valence shell holds 1.00 s and 1.75 p electrons, of which the p orbital along the axis of Vzz holds 0.58 electrons, and the two across it 0.59 each on average. These counts move charge from anions to cations, so they compare only between sites with like neighbours, and to about 0.03 electron. In our tests an imbalance of under 0.2 electron followed the gradient poorly. In a few test crystals an s electron was worth about −19 mm/s of shift, and a p electron +1."]}, "run_times": {"this_property": ["r²SCAN single point with electric field gradients (22 atoms, 5×5×5 k-mesh): 20 s on 4 vCPUs (AMD EPYC).", "r²SCAN single point (22 atoms, 5×5×5 k-mesh): 34 s on 4 vCPUs (AMD EPYC).", "Together these used 3.6 vCPU-minutes."]}}